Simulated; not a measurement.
{"formula": "Sr5AuAs2O", "space_group": "Cmc2_1", "property": "electric field gradients and quadrupole couplings", "method": {"name": "r²SCAN+rVV10", "program": "dft", "known_error": "These runs use the DFT code's usual PAW data, as the ground state did."}, "notes": ["The gradients are for atoms at rest. Vzz is the tensor's principal value of largest size. A coupling is the size of eQVzz/h, for the isotope's tabulated quadrupole moment Q (Stone, IAEA, INDC(NDS)-0833, 2021). A site's number counts its element's sites in the structure's order.", "Spin–orbit coupling is left out, which can move the gradients at and beside Au. In our tests it moved some heavy elements' by next to nothing, and Bi's in Bi₂Se₃ by over half.", "The gradients are those of the magnetic state, whose order, uneven filling of the orbitals or slight distortion can give a site a gradient or an asymmetry that the structure's symmetry forbids. Where it makes a site's atoms differ, the largest is given. An NQR line leaves out the hyperfine field of that order, which would split it."], "caution": "Some of these results are doubtful; see the notes after them.", "structure": {"cell": {"a": 4.761, "b": 17.651, "c": 11.724}, "sites": [["Sr", "4a", 0, 0.0009, 0], ["Sr", "4a", 0, 0.2585, 0.2442], ["Sr", "4a", 0, 0.3584, 0.5522], ["Sr", "4a", 0, 0.3593, 0.9325], ["Sr", "4a", 0, 0.4605, 0.2668], ["Au", "4a", 0, 0.1566, 0.625], ["As", "4a", 0, 0.0856, 0.2435], ["As", "4a", 0, 0.172, 0.879], ["O", "4a", 0, 0.4914, 0.4694]], "relaxed_in": "r²SCAN+rVV10", "starting_structure": "a calculated one from the Alexandria database"}, "values": {"sites": {"Sr1": {"Vzz_1e21_V_per_m2": -14.7, "asymmetry": 0.27, "isotope": "87Sr", "quadrupole_coupling_size_MHz": 109, "highest_NQR_line_MHz": 18.0}, "Sr2": {"Vzz_1e21_V_per_m2": 4.27, "asymmetry": 0.34, "isotope": "87Sr", "quadrupole_coupling_size_MHz": 31.5, "highest_NQR_line_MHz": 5.2}, "Sr3": {"Vzz_1e21_V_per_m2": 1.26, "asymmetry": 0.49, "isotope": "87Sr", "quadrupole_coupling_size_MHz": 9.27, "highest_NQR_line_MHz": 1.51}, "Sr4": {"Vzz_1e21_V_per_m2": 2.89, "asymmetry": 0.75, "isotope": "87Sr", "quadrupole_coupling_size_MHz": 21.3, "highest_NQR_line_MHz": 3.39}, "Sr5": {"Vzz_1e21_V_per_m2": -5.19, "asymmetry": 0.52, "isotope": "87Sr", "quadrupole_coupling_size_MHz": 38.3, "highest_NQR_line_MHz": 6.24}, "Au": {"Vzz_1e21_V_per_m2": 26.2, "asymmetry": 0.26, "Vzz_axis": "at 79° to its shortest bond (to As)", "isotope": "197Au", "quadrupole_coupling_size_MHz": 346, "highest_NQR_line_MHz": 175}, "As1": {"Vzz_1e21_V_per_m2": -2.46, "asymmetry": 0.91, "isotope": "75As", "quadrupole_coupling_size_MHz": 18.5, "highest_NQR_line_MHz": 10.5}, "As2": {"Vzz_1e21_V_per_m2": 8.32, "asymmetry": 0.61, "isotope": "75As", "quadrupole_coupling_size_MHz": 62.6, "highest_NQR_line_MHz": 33.2}, "O": {"Vzz_1e21_V_per_m2": -2.81, "asymmetry": 0.12, "isotope": "17O", "quadrupole_coupling_size_MHz": 1.74, "highest_NQR_line_MHz": 0.521}}}, "ground_state": {"method": "r²SCAN+rVV10", "program": "dft", "energy_above_hull_meV_per_atom": 109, "magnetic_order": "ferromagnetic", "kind_of_order_is_decided_in_this_method": false}, "notes_on_the_results": {"notes": ["The gradient at Au is less sure than the known error says. Those of linear gold(I) were 11 to 38% too small, and those of square-planar gold(III) up to 1.9 mm/s off, most of all where the measured one is near zero.", "At Sr1, Sr2, Sr3, Sr4, Sr5, As1, As2 and O, a coarser mesh of k-points may change the gradient by up to a quarter, or by 0.04 × 10²¹ V/m² where it is small.", "Where the asymmetry is near 1, Vzz's sign and axis say little.", "The remaining notes are on the crystal's structure and ground state.", "The magnetic order is undecided, since no order with opposed spins was tried. DFT often gives a metal weak moments that the real one lacks, so this one's may not be real."]}, "run_times": {"this_property": ["r²SCAN+rVV10 single point with electric field gradients (18 atoms, 432 k-points, spin-polarised): 5.8 min on 16 vCPUs (Intel Xeon).", "r²SCAN+rVV10 single point with electric field gradients on a coarser k-mesh as a check (18 atoms, 270 k-points, spin-polarised): 2.9 min on 16 vCPUs (Intel Xeon).", "Together these used 2.3 vCPU-hours."]}}